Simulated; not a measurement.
{"formula": "Ir4Zn", "space_group": "I4/m", "property": "relaxed structure and formation energy", "method": {"name": "r²SCAN", "program": "dft", "known_error": "On alloys and other crystals with few anions or none in our tests, it missed measured formation enthalpies by 0.05 eV per atom and volumes by 1.5% on average. Its competing phases and elements may have used any of our builds. Put on one zero, their energies agreed within 0.13 meV per atom in nine of ten, but about one magnetic run in fifty ended in another state."}, "notes": ["A learned potential took the relaxation's first steps, and DFT finished it. No distortion of lower symmetry was looked for, except any that an order of spins or orbitals brings, so the crystal may be unstable against one.", "The values with spin–orbit coupling rest on a further run, with no atom moved. All the others leave it out.", "The hull is built from a list of measured and predicted phases of these elements, in the same method. Most of those were relaxed by a learned potential and then loosely by DFT, which in a few left the potential's cell as it was.", "In our tests the cohesive energies of 22 transition metals missed by 0.4 eV per atom on average, and a compound carries its elements' errors in proportion.", "The states at the Fermi level are averaged over about 0.1 eV.", "The formation energy is relative to fcc Ir and hcp Zn.", "Our list of phases has no other structure of this formula, so none was compared."], "structure": {"cell": {"a": 6.039, "c": 3.851}, "sites": [["Ir", "8h", 0.1958, 0.3966, 0], ["Zn", "2a", 0, 0, 0]], "relaxed_in": "r²SCAN", "before_relaxation": {"source": "a calculated one from the Alexandria database", "space_group": "I4/m", "cell": {"a": 6.1, "c": 3.875}, "sites": [["Ir", "8h", 0.1958, 0.3968, 0], ["Zn", "2a", 0, 0, 0]]}}, "values": {"formation_energy_eV_per_atom": -0.068, "energy_above_hull_meV_per_atom": 29, "cohesive_energy_eV_per_atom": 6.06, "band_gap_eV": 0.0, "states_at_fermi_level_per_eV_per_atom": 0.49, "unenhanced_sommerfeld_coefficient_mJ_per_K2_per_mol_of_atoms": 1.16, "density_g_per_cm3": 19.73, "volume_Å3_per_atom": 14.04, "magnetic_order": "none", "formation_energy_with_spin_orbit_eV_per_atom": -0.066, "band_gap_with_spin_orbit_eV": 0.0, "states_at_fermi_level_with_spin_orbit_per_eV_per_atom": 0.48, "dimensions_of_bonding": 3, "is_polar": false, "nearest_neighbours_Å": {"Ir–Zn": 2.67}, "neighbours": {"Ir": "3 Zn (1 at 2.67 and 2 at 2.73 Å) and 9 Ir (1 at 2.67, 6 at 2.70 and 2 at 2.74 Å) [cuboctahedron]", "Zn": "12 Ir (4 at 2.67 and 8 at 2.73 Å) [cuboctahedron]"}, "shortest_distances_of_other_pairs_Å": {"Zn–Zn": 3.85}, "lowest_mixture_of_other_formulas": [{"formula": "Ir3Zn", "space_group": "Imm2", "share_of_atoms": 0.8, "formation_energy_eV_per_atom": -0.122, "structure_is_from": "OQMD"}, {"formula": "Ir", "share_of_atoms": 0.2}], "energy_above_that_mixture_meV_per_atom": 29}, "notes_on_the_results": {"notes": ["The relaxed crystal is itself among the listed phases, one from Alexandria.", "No lower state came from starting with parallel spins."]}, "run_times": {"relaxation_and_ground_state": ["The learned potential PET-MAD, first guess at the structure, which DFT may not use (5 atoms): 13 s on 4 vCPUs (Intel Xeon).", "r²SCAN single point, 5 runs (5 atoms): from 6 s (500 k-points, light settings) to 10 s (1,215 k-points) on 4 vCPUs (AMD EPYC), summing to 43 s.", "r²SCAN relaxation (5 atoms, 640 k-points, 5 steps): 14 s on 4 vCPUs (AMD EPYC).", "r²SCAN single point with band energies (5 atoms, 640 k-points, bands at 411 k-points): 19 s on 4 vCPUs (AMD EPYC).", "r²SCAN single point with density of states (5 atoms, 360 k-points, 2,880-point k-mesh for the density of states): 16 s on 4 vCPUs (AMD EPYC).", "r²SCAN+SOC single point with density of states (5 atoms, 360 k-points, 2,880-point k-mesh for the density of states): 18 s on 16 vCPUs (AMD EPYC).", "Together these used 12 vCPU-minutes."]}}